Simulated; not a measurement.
{"formula": "GeVO2", "space_group": "R-3m", "property": "surface energy and work function", "of": {"face": "(0 0 0 1)", "terminations": ["Ge, with O at 2.13 Å beneath it as cut", "O, with V at 1.08 Å beneath it as cut"]}, "method": {"name": "r²SCAN on a slab", "program": "dft", "known_error": "In our r²SCAN tests on four faces of Fe and Ni, work functions were 0.25 to 1.0 eV too low, and Fe's mean surface energy matched measurement; other magnets' are untested."}, "notes": ["The slab was started in the crystal's magnetic order, and no other was tried at the face.", "The surface stress is rough: in our test on one face of a metal, it went from 0.8 to 1.9 N/m with the mesh and the thickness.", "The moments are sizes, for each element's outermost atoms, however deep those lie. Each is within a sphere whose radius is about 0.4 of its atom's shortest bond, so a change in that bond at the face changes the value by that alone.", "The cut breaks 13.5 Ge–O (2.13 Å) bonds per nm², for the two new faces together.", "The slab's two sides differ, so its energy and stress are their means, and any pair of numbers is in the order of the terminations.", "The slab's atoms weren't shaken in DFT, so any distortion that orders the orbitals at the face may have been missed. In our tests with a U on six faces whose ions have a choice of orbitals, shaking lowered two surface energies, by 12 and 23%.", "The slab is bare and stoichiometric. A learned potential (PET-OMat) chose its cut and starting positions, from which r²SCAN relaxed it, with its middle held. A reconstruction may have been missed, and no other thickness was tried.", "The remaining notes are on the crystal's structure and ground state.", "Without a U, r²SCAN can turn an insulating oxide or halide with moments into a metal.", "r²SCAN can give a metal moments that are too large, or that the real one lacks, and can choose the wrong order."], "caution": "Some of these results are doubtful; see the notes after them.", "values": {"mean_surface_energy_J_per_m2": 0.42, "work_function_eV": [3.28, 5.99], "mean_tensile_surface_stress_averaged_over_directions_N_per_m": -1.0, "outer_atoms_move_out_from_slab_middle_A": [{"Ge": -0.15}, {"O": -0.15}], "moment_within_spheres_of_topmost_atoms_μB": [{"V": 1.56}, {"V": {"least": 0.71, "greatest": 1.4}}], "their_moment_within_spheres_in_the_crystal_μB": [{"V": 1.39}, {"V": 1.39}]}, "structure": {"cell": {"a": 2.924, "c": 19.268}, "sites": [["Ge", "3a", 0, 0, 0], ["V", "3b", 0, 0, 0.5], ["O", "6c", 0, 0, 0.1108]], "relaxed_in": "r²SCAN", "starting_structure": "a calculated one from the Alexandria database", "slab": {"atoms": 16, "thickness_A": 12.8, "surface_cell": {"a": 2.9, "b": 5.11, "gamma": 90.0}}}, "ground_state": {"method": "r²SCAN", "program": "dft", "energy_above_hull_meV_per_atom": 184, "magnetic_order": "antiferromagnetic"}, "notes_on_the_results": {"notes": ["In r²SCAN+U (U = 1 eV on V) the crystal is a metal. Here it's relaxed and cut without the U, which our slabs keep only for closed shells, or for magnets with a clear gap. The slab's d or f electrons may still have settled in other orbitals than the crystal's, which isn't checked directly.", "Another cut of this face gives 0.43 J/m².", "The remaining notes are on the crystal's structure and ground state.", "A distortion to a lower symmetry strains the crystal by up to 1.2%, which is averaged out in the structure that is given."]}, "run_times": {"this_property": ["The learned potential PET-OMat, first guess at the structure, which DFT may not use (8 atoms): 8 s on 4 vCPUs (AMD EPYC).", "The learned potential PET-OMat, screening and relaxations of candidate slabs, 3 runs (at most 96 atoms): from 39 s (1 face) to 2.9 min (12 faces) on 16 vCPUs, summing to 4.6 min.", "r²SCAN relaxation in a fixed cell, 2 runs (spin-polarised, cell with vacuum): 61 s (32 atoms, 52 k-points, 6 steps) and 66 s (16 atoms, 104 k-points, 8 steps) on 16 vCPUs (AMD EPYC).", "r²SCAN single point, 4 runs (spin-polarised): from 51 s (8 atoms, 2,299 k-points) to 2.5 min (32 atoms, 114 k-points, cell with vacuum) on 16 vCPUs (AMD EPYC), summing to 5.3 min.", "r²SCAN relaxation in a fixed cell, 3 runs (spin-polarised, cell with vacuum): from 43 s (40 atoms, 42 k-points, 7 steps) to 5.9 min (48 atoms, 42 k-points, 6 steps) on 16 vCPUs, summing to 8.2 min.", "r²SCAN single point, 5 runs (spin-polarised): from 39 s (16 atoms, 1,170 k-points) to 4.7 min (48 atoms, 90 k-points, cell with vacuum) on 16 vCPUs, summing to 11 min.", "r²SCAN single point (40 atoms, 90 k-points, spin-polarised, cell with vacuum): 6 s on one H100 GPU.", "Together these used 8.3 vCPU-hours and 6 s of an H100.", "These runs were for 5 cuts of its faces together."]}}